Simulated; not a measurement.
{"formula": "Rb2VTeSe2", "space_group": "C2/m", "property": "altermagnetism and spin splitting", "method": {"name": "r²SCAN+rVV10", "program": "dft", "known_error": "Its classing of a given order agreed with a second analysis for all 137 antiferromagnets in our tests, so it is as sure as the calculated order and structure."}, "notes": ["The values leave out spin–orbit coupling.", "The remaining notes are on the crystal's structure and ground state.", "Without a U, the gap in r²SCAN+rVV10 of a compound with moments on an open d shell can be several times too narrow.", "r²SCAN+rVV10 can choose the wrong magnetic order, or give one to a crystal that really has none."], "structure": {"cell": {"a": 13.931, "b": 7.301, "c": 10.175, "beta": 125.41}, "sites": [["Rb", "4i", 0.0784, 0, 0.3589], ["Rb", "4i", 0.2786, 0, 0.1627], ["V", "4i", 0.3944, 0, 0.8387], ["Te", "4i", 0.3982, 0, 0.5958], ["Se", "4g", 0, 0.2424, 0], ["Se", "4i", 0.2087, 0, 0.7752]], "relaxed_in": "r²SCAN+rVV10", "starting_structure": "a calculated one from the Open Quantum Materials Database"}, "values": {"is_altermagnet": false, "largest_spin_moment_within_a_sphere_μB": 0.5}, "ground_state": {"method": "r²SCAN+rVV10", "program": "dft", "energy_above_hull_meV_per_atom": 27, "magnetic_order": "antiferromagnetic"}, "notes_on_the_results": {"notes": ["In the calculated order, spins are opposed in all of the V–V pairs at 2.87 Å. The real crystal's pattern can be another.", "It isn't an altermagnet, since a translation takes one spin's atoms to the other's, which makes the two spins' bands the same at every k-point. None of the orders that were searched is one.", "The remaining notes are on the crystal's structure and ground state.", "The crystal's relaxation began in space group P-1 with 12 atoms in the primitive cell, and ended within 0.03 Å of the higher symmetry of space group C2/m."]}}